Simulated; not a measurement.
{"formula": "Al4C2SeS", "space_group": "I-4", "property": "point defect", "of": {"defect": "C vacancy", "site": ["C", "2a", 0, 0, 0]}, "method": {"name": "DD-RSH-CAM supercell at one k-point, with the atoms held where r²SCAN left them after a search in PBEsol, and corrected for its size", "program": "VASP 6.6.1, with our DFT code for the band gap and the permittivities, and pydefect 0.10.1 for the correction", "known_error": "Seven anion vacancies' levels were 0.2 eV from measured ones on average."}, "notes": ["VASP then ran DD-RSH-CAM on four of the defect's structures and on the perfect cell, with the atoms held. Those are the states that were stable in r²SCAN or might become so, and the hybrid hasn't tested any other charge. The valence-band top is the perfect cell's highest level, moved by r²SCAN's step from its k-point to the true top, and the gap of 2.6 eV is DD-RSH-CAM's by our DFT code. DD-RSH-CAM's share of exact exchange falls from 100% at short range to 16% at long range, which is the inverse of the crystal's electronic permittivity, and is half way between at 0.4 Å.", "The remaining notes are on the crystal's structure and ground state.", "The gap in r²SCAN is typically 20 to 30% too narrow, by our tests."], "caution": "Some of these results are doubtful; see the notes after them.", "values": {"host_band_gap_eV": 2.62, "stable_charges": [2, 1, 0], "further_charges_may_be_stable": true, "transition_levels": [{"charges": "+2/+1", "above_valence_band_eV": 1.38, "below_conduction_band_eV": 1.23}, {"charges": "+1/0", "above_valence_band_eV": 1.66, "below_conduction_band_eV": 0.95}]}, "structure": {"cell": {"a": 5.099, "c": 9.741}, "sites": [["Al", "8g", 0.1685, 0.2448, 0.1273], ["C", "2a", 0, 0, 0], ["C", "2c", 0, 0.5, 0.25], ["Se", "2b", 0, 0, 0.5], ["S", "2d", 0, 0.5, 0.75]], "relaxed_in": "r²SCAN", "starting_structure": "a calculated one from the Open Quantum Materials Database"}, "ground_state": {"method": "r²SCAN", "program": "our DFT code", "energy_above_hull_meV_per_atom": 8, "magnetic_order": "none"}, "notes_on_the_results": {"notes": ["Charges from +4 to 0 were calculated, in a supercell of 64 atoms whose images lie 10.2 Å apart. There, at one mean-value k-point, away from Γ, VASP relaxed 13 defect structures with PBEsol, and then, with r²SCAN, the best at each charge that the defect held. A relaxation stops, often at its first step in the second functional, once it is predicted to gain under 4 meV more in the first or 8 meV in the second, and that gain is counted. One that runs out of steps may have up to 50 meV left. The size correction (after Kumagai and Oba) uses a static permittivity of 9.1 to 10.9 by axis. Of two sites it is on the one that is lowest at a charge of +4, by 0.06 eV in PBEsol. Its other charges were started only there, and on another site its levels may differ.", "As the Fermi level rises through the gap, the defect's charge goes from +2 to +1, then 0. (+2/+1) lies 1.38 eV above the valence-band top and 1.23 eV below the conduction-band bottom. (+1/0) lies 1.66 eV above the valence-band top and 0.95 eV below the conduction-band bottom. No negative state was found to be stable in the gap.", "Counting from the valence-band top, the study from r²SCAN's energies, in HSE06's gap of 2.3 eV, has (+2/+1) at 1.20 eV; (+1/0) at 1.63 eV. That puts (+2/+1) 1.08 eV and (+1/0) 0.66 eV below HSE06's conduction-band bottom.", "At a charge of +2, its 4 nearest Al (at first 1.96 Å away) move about 0.2 Å outwards. At a charge of +1, with one unpaired electron, its 4 nearest Al (at first 1.96 Å away) move about 0.1 Å outwards. At a charge of 0, its 4 nearest Al (at first 1.96 Å away) move about 0.05 Å outwards.", "No run was made at a negative charge, since the search stops where PBEsol shows no level of the defect's own for more electrons, so such a state isn't ruled out."]}, "run_times": {"this_property": ["Our DFT code, r²SCAN DFPT permittivity and Born charges with their ground state (8 atoms, 128 k-points, further k-points of its own for the field's response): 11 s on 16 vCPUs (AMD EPYC).", "Our DFT code, RPA@r²SCAN dielectric matrix at one q-point with its ground state (8 atoms, 9 k-points, 1,137 empty bands, 150 eV screening cutoff): 17 s on 16 vCPUs (AMD EPYC).", "Our DFT code, DD-RSH-CAM single point (8 atoms, 75 k-points): 24 s on 16 vCPUs (AMD EPYC).", "Our DFT code, DD-RSH-CAM's screened stand-in single point with band energies (8 atoms, 75 k-points, bands at 2 k-points): 33 s on 16 vCPUs (AMD EPYC).", "Our DFT code, r²SCAN single point (8 atoms, 75 k-points): 5 s on 4 vCPUs (AMD EPYC).", "Our DFT code, HSE06 single point with band energies (8 atoms, 75 k-points, bands at 2 k-points): 40 s on 16 vCPUs (AMD EPYC).", "Our DFT code, r²SCAN single point with band energies (8 atoms, 128 k-points, bands at 4 k-points): 7 s on 4 vCPUs (AMD EPYC).", "Our DFT code, r²SCAN DFPT Γ-point phonons, permittivity and Born charges with their ground state (8 atoms, 128 k-points, further k-points of its own for the field's response): 23 s on 16 vCPUs (AMD EPYC).", "pydefect, finite-size charge corrections, 16 runs: 2 to 3 s each on 4 vCPUs, summing to 37 s.", "Its runs, timed or not, include those on the perfect crystal, and the semilocal search for the defect's structures."]}}